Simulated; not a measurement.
{"formula": "Ca2Pd3Ga4", "space_group": "Fmmm", "property": "orbital make-up of the electronic states", "method": {"name": "r²SCAN, with Löwdin's projections of the states", "program": "our DFT code", "known_error": "In our tests on 61 crystals, our DFT code and VASP agreed within 0.05 eV on a centre and 1 point on a share nine times in ten, but another choice of orbitals often changes a share by 10 to 60% of itself, and typically moves a centre by 0.1 eV, or by 0.3 for an early metal's d and 0.7 for a metal's p."}, "notes": ["Our DFT code projects the states on free atoms' orbitals, made orthogonal by Löwdin's method, and our own script averages over energy, so counts and shares are approximate.", "A shell's centre is the mean energy of the middle 80% of its filled states, over all its element's atoms, and its marks are the means around their 10% and 90% points. Its count includes its share of the bonds, so a formally empty shell has one too.", "Energies are from the Fermi level, and states are counted down to −12 eV, or −17 for Ga 4s and Ga 4p. A shell may have gaps between its marks, so its centre is a mean and needn't be a level. Weight in a distant band can pull a mark far out, and the centre too.", "Densities of states are of both spins, and are converged to about 5%, except beside narrow peaks and in dips. Those at the Fermi level are averaged over about 0.1 eV, so beside a steep edge they take in its tail.", "The rest of the states lies in shells that aren't named, such as most elements' outer s, or in no orbital, as between the atoms. Most metals' empty p shells aren't projected on, so their neighbours' counts and shares take in part of that weight.", "The empty d shell of Ca is projected on for the shares, and not for the counts.", "The d shell of Ca is wide enough to take in part of the neighbours' states, so its weight at the Fermi level can be too high."], "values": {"filled_shells": {"Pd 4d": {"electrons_per_atom": 9.4, "centre_eV": -3.37, "lower_mark_eV": -5.0, "upper_mark_eV": -1.9}, "Ga 4s": {"electrons_per_atom": 1.3, "centre_eV": -6.06, "lower_mark_eV": -8.8, "upper_mark_eV": -1.5}, "Ga 4p": {"electrons_per_atom": 2.2, "centre_eV": -2.86, "lower_mark_eV": -6.9, "upper_mark_eV": -0.4}}, "states_at_the_fermi_level_per_eV_per_atom": 0.41, "mean_states_per_eV_per_atom_in_ranges_from_the_fermi_level": {"−1.5 to 0 eV": 0.44, "−0.3 to 0 eV": 0.43, "0 to 0.3 eV": 0.4, "0 to 1.5 eV": 0.42}, "shares_at_the_fermi_level_percent": {"Ga 4p": 50, "Pd 4d": 16, "Ca 3d": 15, "Ga 4s": 8, "the rest": 11}, "states_at_the_fermi_level_per_eV_per_atom_of_its_element": {"Ca 3d": 0.27, "Pd 4d": 0.2, "Ga 4s": 0.074, "Ga 4p": 0.46}}, "structure": {"cell": {"a": 5.539, "b": 9.655, "c": 12.751}, "sites": [["Ca", "8i", 0, 0, 0.3697], ["Pd", "4a", 0, 0, 0], ["Pd", "8e", 0.25, 0.25, 0], ["Ga", "16m", 0, 0.1771, 0.1606]], "relaxed_in": "r²SCAN", "starting_structure": "a calculated one from the Alexandria database"}, "ground_state": {"method": "r²SCAN", "program": "our DFT code", "energy_above_hull_meV_per_atom": 117, "magnetic_order": "none"}, "notes_on_the_results": {"notes": ["Within 1.5 eV of the Fermi level the density of states, per eV and atom and averaged over about 0.1 eV, is highest (0.52) at the upper end of that range. Within 1.5 eV of the Fermi level it is lowest (0.35) at the lower end of that range."]}, "run_times": {"this_property": ["Our DFT code, r²SCAN single point with density of states, 2 runs (9 atoms, 8×8×8 k-mesh, 15×15×15 k-mesh for the density of states): 28 to 61 s each on 16 vCPUs.", "Of these, the runs added for the analysis of the shells (methods run: r²SCAN) used 7.5 vCPU-minutes.", "Of these, the runs added for the analysis of the Fermi level (methods run: r²SCAN) used 16 vCPU-minutes.", "A calculation may also rest on runs that weren't added for it."]}}